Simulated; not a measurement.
{"series": "CH3N(C)CH3*, on the clean faces of conductors", "what_changes": "the face", "about": "These values are gathered from the members' own records, and the series may have further members that aren't given here. A pair of members is compared in the methods that have both. The methods disagree on it if two put it in opposite orders, each by more than any stated margin, and it's otherwise too close to tell if one is within that margin. Signs are counted likewise. A percentage is null where the mean size is within the margin. Agreement between methods doesn't show that they're right.", "quantities": [{"quantity": "the energy of 3 CH4(g) + NH3(g) → CH3N(C)CH3* + 4.5 H2(g), in eV", "methods_and_checks": ["Plane-wave PAW DFT. rev-vdW-DF2 made the structures and vibrations, from starts that learned potentials proposed, and r²SCAN+rVV10, optB88-vdW and RPBE are single points on those structures. optB88-vdW is close kin to rev-vdW-DF2, so their agreement shows little, and RPBE has no dispersion, so it binds large fragments too weakly. A star marks what is adsorbed. Each fragment is alone in its cell on a clean face, where a film that grows is crowded and rough. Energies are electronic, with no zero-point energy unless they say so. Against 9 binding energies of H, O and small molecules on Ru, Rh and Ir, derived from measurements, the mean absolute error was 0.33 eV (29% of the mean size) in rev-vdW-DF2, 0.49 (43%) in r²SCAN+rVV10, 0.33 (29%) in optB88-vdW and 0.29 (25%) in RPBE. In rev-vdW-DF2, all of them were too strong. RPBE's error is mostly that of NH₃ and two alkanes, which it binds too weakly or not at all. In rev-vdW-DF2, 7 differences between them of over 0.2 eV (0.61 on average) were 25% off, and 100% had the right sign. So rev-vdW-DF2 missed our pass mark (0.2 eV and 25%, with differences under 50% off and 85% right in sign). Trends between faces are barely tested. No measured case had a halogen, a precursor or a large ligand, or was on Mo or a compound."], "members": [{"member": "Co(0001)", "rev-vdW-DF2": 2.36, "r²SCAN+rVV10": 3.01, "optB88-vdW": 2.35, "RPBE": 3.75}, {"member": "CoAl(110)", "rev-vdW-DF2": 1.98, "r²SCAN+rVV10": 2.26, "optB88-vdW": 2.0, "RPBE": 3.21}, {"member": "Cu(111)", "rev-vdW-DF2": 3.64, "r²SCAN+rVV10": 3.91, "optB88-vdW": 3.61, "RPBE": 4.88}, {"member": "NiAl(110)", "rev-vdW-DF2": 3.22, "r²SCAN+rVV10": 3.53, "optB88-vdW": 3.23, "RPBE": 4.46}, {"member": "Rh(111)", "rev-vdW-DF2": 1.93, "r²SCAN+rVV10": 2.2, "optB88-vdW": 1.94, "RPBE": 3.29}, {"member": "RhAl(110)", "rev-vdW-DF2": 2.77, "r²SCAN+rVV10": 3.13, "optB88-vdW": 2.79, "RPBE": 3.95}, {"member": "Ru(0001)", "rev-vdW-DF2": 1.86, "r²SCAN+rVV10": 2.09, "optB88-vdW": 1.9, "RPBE": 3.43}, {"member": "W(110)", "rev-vdW-DF2": 1.65, "r²SCAN+rVV10": 1.84, "optB88-vdW": 1.68, "RPBE": 3.13}], "agreement": {"margin": 0.05, "all methods but RPBE": {"on_each_member's_sign": {"agree": 8, "disagree": 0}, "on_each_pair's_order": {"agree": 26, "disagree": 0, "too_close_to_tell": 2}}, "all methods": {"on_each_member's_sign": {"agree": 8, "disagree": 0}, "on_each_pair's_order": {"agree": 25, "disagree": 3}}, "r²SCAN+rVV10 against rev-vdW-DF2": {"on_each_member's_sign": {"agree": 8, "disagree": 0}, "on_each_pair's_order": {"agree": 27, "disagree": 0, "too_close_to_tell": 1}, "mean_difference": 0.32, "mean_absolute_difference_as_percent_of_the_mean_size": 13.2, "mean_absolute_difference_in_changes_between_members_as_percent_of_their_mean_size": 16.9}, "optB88-vdW against rev-vdW-DF2": {"on_each_member's_sign": {"agree": 8, "disagree": 0}, "on_each_pair's_order": {"agree": 26, "disagree": 0, "too_close_to_tell": 2}, "mean_difference": 0.0112, "mean_absolute_difference_as_percent_of_the_mean_size": 0.9, "mean_absolute_difference_in_changes_between_members_as_percent_of_their_mean_size": 3.1}, "RPBE against rev-vdW-DF2": {"on_each_member's_sign": {"agree": 8, "disagree": 0}, "on_each_pair's_order": {"agree": 25, "disagree": 2, "too_close_to_tell": 1}, "mean_difference": 1.34, "mean_absolute_difference_as_percent_of_the_mean_size": 55.1, "mean_absolute_difference_in_changes_between_members_as_percent_of_their_mean_size": 19.3}}}]}